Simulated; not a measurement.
{"material": "ZnO with Be on 8.33% of the cation sites, as a (0001) film at 0% biaxial strain", "series": ["ZnO with 4 X on cation sites, in a cell of 48 formula units, as a film at 0% strain: the element X changes", "ZnO with n Be on cation sites, in a cell of 48 formula units, as a film at 0% strain: the number n changes", "ZnO with 4 Be on cation sites, in a cell of 48 formula units, as a film: the strain changes"], "method": "Plane-wave PAW DFT in our DFT code, with static nuclei, in a neutral periodic cell of 48 formula units, Zn44Be4O48. Structures were searched with the learned potential PET-MAD, which also proposed the steps, and relaxed on r²SCAN+rVV10's forces at the k-point (¼, ¼, ¼). Values in r²SCAN, PBEsol and LDA are each relaxed again in that functional, on its own lattice, and HSE06's are single points on the r²SCAN+rVV10 structures. Energies, gaps and charges are taken on four k-points that include Γ, after a search for lower electronic states, which also tries spin in the main method, and in the others if the gap is narrow. A gap is between the last filled and the first empty level there, a defect's included. The smooth cutoff is centred at 570 eV, or 510 eV in HSE06. The film is a bulk cell with no surfaces, whose plane is held at this strain from the same composition's stress-free wurtzite phase (positive is tensile). Its height is free. The cations are in one fixed quasi-random arrangement. Coordinations are Hoppe's effective ones, with their weighted bond lengths. The layered structure is the wurtzite's own cell, relaxed with each column's mean buckling held at zero, so it needn't be a minimum. Two cells' levels are lined up by the mean electrostatic potential at their O atoms. There is no vibrational, surface or interface energy.", "known_errors": ["The checks against measurements give mean differences, for r²SCAN+rVV10 unless another method is named. Our marks were set beforehand. A value's is in brackets, and changes between compositions or stresses have to be within 50% of their size, with 80% going the right way.", "The lattice constant a, against AlScN and GaScN films: 0.8% off on 13 values (mark 1%); the changes are 31% off; 9 of 9 go the right way. This met our marks.", "The ratio c/a, against AlScN, AlBN, GaScN and ZnMgO films: 0.9% off on 20 values (mark 1.5%); the changes are 33% off; 12 of 12 go the right way. This met our marks.", "The HSE06 gap, against AlScN, AlBN, AlYN and ZnMgO films: 12% off on 13 values (mark 10%); the changes are 39% off; 7 of 8 go the right way. This missed our marks.", "The dopant's share past which rock salt is lower than wurtzite, against where it first appears in films: 33% off on 4 values (mark 25%). This missed our marks. It's 49% against 35 to 40% in AlScN, 37% against 58% in ZnMgO, and 19% against 30% in AlCrN.", "Other dopants weren't checked, nor the effects of vacancies or strain.", "VASP's r²SCAN+rVV10 differs by 1% on 7 energies (of 339 meV per formula unit on average).", "In undoped crystals, on 33 energies (of 350 meV per formula unit on average), the differences from the RPA are 3% for r²SCAN+rVV10, 5% for r²SCAN, 9% for PBEsol, 6% for LDA and 4% for HSE06.", "A doped cell's stress-free phases are searched twice, the second time harder. So a lower form may remain.", "Another quasi-random arrangement of the dopants changed 36 energies between phases by 5% on average, and 27 meV per formula unit at most."], "energy_over_the_wurtzite_phase_meV_per_formula_unit": {"layered hexagonal (held flat)": {"r²SCAN+rVV10": 246.1, "r²SCAN": 239.6, "PBEsol": 240.2, "LDA": 263.7, "HSE06": 264.2, "methods_agree_on_the_sign": "yes"}}, "lowest_of_these": {"r²SCAN+rVV10": "wurtzite", "r²SCAN": "wurtzite", "PBEsol": "wurtzite", "LDA": "wurtzite", "HSE06": "wurtzite"}, "changes": {"from": "ZnO with Be on 8.33% of the cation sites, stress-free", "the layered hexagonal (held flat) phase's energy over the wurtzite phase's, in meV per formula unit": {"r²SCAN+rVV10": 106.4, "r²SCAN": 93.0, "PBEsol": 91.4, "LDA": 108.3, "HSE06": 110.0, "methods_agree_on_the_sign": "yes"}, "the wurtzite phase's gap, in eV": {"r²SCAN+rVV10": 0.0, "r²SCAN": 0.0, "PBEsol": 0.0, "LDA": 0.0, "HSE06": 0.0, "methods_agree_on_the_sign": "too close to tell"}, "the wurtzite phase's last filled and first empty levels, in eV": {"HSE06": [0.0, 0.0]}}, "phases": {"wurtzite": {"search": "PET-MAD relaxed 17 starts, of which 17 kept this phase, and r²SCAN+rVV10 refined 1.", "r²SCAN+rVV10": {"a_A": 3.178, "c_A": 5.123, "c_over_a": 1.612, "mean_u": 0.3795, "least_and_most_buckling_of_a_column_A": [0.58, 0.76], "volume_per_cation_site_A3": 22.41, "by_element": {"Zn": {"coordination": 4.0, "bond_A": 1.964, "bader_charge_e": 1.29}, "Be": {"coordination": 4.0, "bond_A": 1.689, "bader_charge_e": 1.76}, "O": {"coordination": 3.8, "bond_A": 1.921, "bader_charge_e": -1.33}}, "mean_stress_in_the_plane_GPa": 0.0}, "r²SCAN": {"a_A": 3.188, "c_A": 5.137}, "PBEsol": {"a_A": 3.182, "c_A": 5.14}, "LDA": {"a_A": 3.141, "c_A": 5.081}, "gap_eV": {"r²SCAN+rVV10": 1.47, "r²SCAN": 1.51, "PBEsol": 0.97, "LDA": 1.07, "HSE06": 2.81}}, "layered hexagonal (held flat)": {"r²SCAN+rVV10": {"a_A": 3.178, "c_A": 4.915, "c_over_a": 1.546, "mean_u": 0.5, "least_and_most_buckling_of_a_column_A": [0.0, 0.0], "volume_per_cation_site_A3": 21.5, "by_element": {"Zn": {"coordination": 3.3, "bond_A": 1.889, "bader_charge_e": 1.3}, "Be": {"coordination": 3.0, "bond_A": 1.542, "bader_charge_e": 1.75}, "O": {"coordination": 2.9, "bond_A": 1.817, "bader_charge_e": -1.34}}, "mean_stress_in_the_plane_GPa": -17.2}, "r²SCAN": {"a_A": 3.188, "c_A": 4.977}, "PBEsol": {"a_A": 3.182, "c_A": 4.992}, "LDA": {"a_A": 3.141, "c_A": 4.913}, "gap_eV": {"r²SCAN+rVV10": 1.59, "r²SCAN": 1.6, "PBEsol": 1.11, "LDA": 1.24, "HSE06": 3.01}, "last_filled_and_first_empty_levels'_shifts_from_the_wurtzite_phase_eV": {"HSE06": [0.19, 0.38]}}}, "r²SCAN+rVV10_structure_of_the_wurtzite_phase": {"cell_A": [[9.535, 0.0, 0.0], [0.0, 11.01, 0.0], [0.0, 0.0, 10.246]], "fractional_positions": {"Zn": "0.0008 0.9968 0.0006; 0.1688 0.2509 0.0019; 0.9983 0.1664 0.2479; 0.1730 0.4180 0.2590; 0.0064 0.9989 0.4996; 0.1749 0.2477 0.4976; 0.0000 0.1657 0.7515; 0.1762 0.4180 0.7408; 0.0014 0.4987 0.0005; 0.1703 0.7507 0.0016; 0.9958 0.6686 0.2485; 0.1717 0.9184 0.2593; 0.0090 0.5012 0.4999; 0.1768 0.7488 0.5001; 0.9993 0.6685 0.7527; 0.1741 0.9172 0.7429; 0.3343 0.0010 0.9988; 0.4975 0.2590 0.9928; 0.3394 0.1638 0.2556; 0.5004 0.4247 0.2545; 0.4919 0.2543 0.5043; 0.3380 0.1675 0.7431; 0.3358 0.4983 0.9911; 0.5006 0.7492 0.0090; 0.3387 0.6610 0.2572; 0.5000 0.9116 0.2569; 0.4966 0.7473 0.4920; 0.3394 0.6557 0.7437; 0.4960 0.9153 0.7445; 0.6637 0.0007 0.9995; 0.8326 0.2521 0.0004; 0.6640 0.1694 0.2494; 0.8279 0.4262 0.2510; 0.6580 0.0022 0.4997; 0.8338 0.2526 0.4995; 0.6618 0.1739 0.7492; 0.8261 0.4201 0.7489; 0.6572 0.5008 0.0011; 0.8276 0.7470 0.0078; 0.8285 0.9106 0.2513; 0.6556 0.5026 0.4990; 0.8282 0.7469 0.4945; 0.6616 0.6596 0.7490; 0.8297 0.9141 0.7494", "Be": "0.3357 0.9990 0.5026; 0.4988 0.4176 0.7416; 0.3394 0.4953 0.5054; 0.6644 0.6661 0.2526", "O": "0.9994 0.9946 0.1940; 0.1709 0.2496 0.1948; 0.0024 0.1685 0.4393; 0.1919 0.4238 0.4530; 0.9996 0.9971 0.6908; 0.1667 0.2484 0.6880; 0.0000 0.1660 0.9438; 0.1665 0.4162 0.9331; 0.0042 0.4989 0.1932; 0.1715 0.7499 0.1956; 0.0041 0.6707 0.4398; 0.1907 0.9241 0.4515; 0.0000 0.4998 0.6914; 0.1712 0.7458 0.6913; 0.9988 0.6688 0.9452; 0.1686 0.9168 0.9350; 0.3373 0.9979 0.1883; 0.4990 0.2582 0.1864; 0.3373 0.1441 0.4480; 0.4776 0.4240 0.4442; 0.3363 0.0031 0.6659; 0.4990 0.2726 0.6957; 0.3342 0.1669 0.9347; 0.4988 0.4205 0.9083; 0.3337 0.4997 0.1807; 0.5184 0.7395 0.2027; 0.3347 0.6402 0.4504; 0.4781 0.9230 0.4487; 0.3549 0.4883 0.6731; 0.5011 0.7487 0.6823; 0.3361 0.6674 0.9361; 0.4988 0.9137 0.9366; 0.6637 0.0003 0.1922; 0.8316 0.2563 0.1924; 0.6612 0.1722 0.4412; 0.8320 0.4233 0.4434; 0.6641 0.0047 0.6911; 0.8339 0.2516 0.6905; 0.6645 0.1686 0.9409; 0.8286 0.4205 0.9418; 0.6627 0.5220 0.1955; 0.8102 0.7377 0.2006; 0.6632 0.6660 0.4164; 0.8311 0.9191 0.4429; 0.6441 0.4892 0.6910; 0.8284 0.7453 0.6862; 0.6637 0.6667 0.9377; 0.8315 0.9138 0.9423"}}, "run_times": ["one phase's search with PET-MAD, and its r²SCAN+rVV10 relaxations in our DFT code, 2 runs (96 atoms): 80 to 109 s each on 8 vCPUs (AMD EPYC).", "one phase's r²SCAN+rVV10 relaxations in our DFT code as a clamped film, with starts and steps from PET-MAD (96 atoms): 70 s on 8 vCPUs (AMD EPYC).", "one route's r²SCAN+rVV10 relaxations and elastic bands in our DFT code, with starts and steps from PET-MAD (96 atoms): 625 s on 8 vCPUs (AMD EPYC 9755).", "r²SCAN+rVV10 single points in our DFT code, with a search for lower electronic states and Bader charges (96 atoms): 519 s on 8 vCPUs (AMD EPYC 9755).", "the phases, bands and saddle relaxed again in r²SCAN, in our DFT code, with steps from PET-MAD (96 atoms): 738 s on 8 vCPUs (AMD EPYC 9755).", "r²SCAN single points in our DFT code, with a search for lower electronic states (96 atoms): 148 s on 8 vCPUs (AMD EPYC 9755).", "the phases, bands and saddle relaxed again in PBEsol, in our DFT code, with steps from PET-MAD (96 atoms): 518 s on 8 vCPUs (AMD EPYC 9755).", "PBEsol single points in our DFT code, with a search for lower electronic states (96 atoms): 81 s on 8 vCPUs (AMD EPYC 9755).", "the phases, bands and saddle relaxed again in LDA, in our DFT code, with steps from PET-MAD (96 atoms): 390 s on 8 vCPUs (AMD EPYC 9755).", "LDA single points in our DFT code, with a search for lower electronic states (96 atoms): 89 s on 8 vCPUs (AMD EPYC 9755).", "HSE06 single points in our DFT code, with a search for lower electronic states (96 atoms): 28 s on one H100."]}